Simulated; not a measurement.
{"material": "amorphous SiO₂/largely crystalline HfO₂ with an oxide layer of 75% Nb and 25% Lu", "family": "dipole layers between amorphous silica and largely crystalline hafnia", "design": {"dopant": "Lu", "codopant": "Nb", "share": 75}, "added_cations_1e14_per_cm2": {"Lu": 1.81, "Nb": 5.44}, "method": "Learned potentials made this structure. NEP89 quenched the two films, and PET-MAD relaxed them, and then, with every mass set to 25 u, melted the middle of the stack at 5000 K, held it at 3200 K for 4.5 ps, cooled it to 1400 K in 9 ps and then to 100 K, and relaxed it. r²SCAN at 500 eV (PAW, Γ point, dipole correction) then relaxed it for up to 12 steps, towards 0.12 eV/Å. Atoms tagged 0 stayed where the potentials put them, and those tagged 2 moved as one body. The undoped stacks' and crystalline oxides' values were calculated beforehand in the DFT code, with the same PAW files. A threshold shift is the vacuum step of a blank, which is the same stack with a layer of HfO₂, less this stack's.", "check_against_measurements": "This method missed its check: for six elements, differences between mean shifts were 0.32 V off, where 0.25 was allowed and predicting no change gives 0.44. That supports a large change's direction, and not its size. The other quantities are unchecked. No measured shift was compared for Lu. No measured shift was compared for Nb.", "limits": "There is no silicon channel, gate metal or fixed charge, and the layer was put at the interface by hand. The potentials have no explicit long-range electrostatics. PET-MAD's energies favour large dipoles more than r²SCAN's do, so it probably exaggerates differences between layers. The slab's free faces can set its gap. The melt's height is fixed by an assumed volume for each oxide, which the added thickness mostly repeats.", "note": "This is one small glass. Its step scatters from glass to glass by 0.6 to 1.2 V, depending on the layer, so only the mean of many is a prediction. A state's shares are as the DFT code divides it among the atoms, and another division would give other shares.", "zero_of_the_shifts": "The blank only adds HfO₂ to HfO₂, which should shift nothing, yet its vacuum step lies 0.26 ± 0.05 V from that of the stack with no layer, for an unknown cause. So the zero of these shifts is unsure by about that much, and those from the blank were mostly more negative than the measured ones. This layer's mean shift is negative from the blank and positive from the stack with no layer, so the calculation doesn't show which way it moves a threshold.", "threshold_shift_of_all_cells_V": {"mean": -0.07, "standard_error": 0.066, "cells": 128, "mean_from_the_stack_with_no_layer": 0.194}, "r2SCAN": {"vacuum_step_hafnia_less_silica_eV": -1.946, "slab_gap_eV": 3.392, "highest_filled_state_shares": {"O": 0.92, "Si": 0.01, "Hf": 0.01, "Lu": 0.04, "Nb": 0.01}, "lowest_empty_state_shares": {"O": 0.32, "Si": 0.0, "Hf": 0.03, "Lu": 0.01, "Nb": 0.65}, "threshold_shift_V": 0.251, "largest_force_left_eV_per_angstrom": 0.329, "dopants": {"Lu": {"effective_coordination_number": 4.48, "oxygen_bond_angstrom": 2.14, "share_of_its_oxygens_on_Si": 0.4, "share_of_its_oxygens_on_Hf": 0.0}, "Nb": {"effective_coordination_number": 4.33, "oxygen_bond_angstrom": 1.905, "share_of_its_oxygens_on_Si": 0.23, "share_of_its_oxygens_on_Hf": 0.54}}, "Si_O_Si_bridges": 43, "oxygens_on_one_Si": 11, "O_O_bonds": 0}, "structure_from_the_learned_potentials": {"cell_angstrom": [10.5, 10.5, 30.0], "elements": "O O O O O Si Si O O O O O O O Si O O Si O O O Si Si Si Si O O Si O O O Si O Si O O O O O O O Si O O O Si O Si O O Si Si O O Si O Si O O Si Si O O O Si O Si O O Si O Si O O O O Hf Hf O Hf Hf O O O O O O O O Hf O O Hf Hf O Hf O Hf Hf O O O Hf O Hf Hf O Hf O Hf O O O O Hf O Hf Hf O Hf O Hf O Hf O O O O O O O O O O O O O O O Hf Hf Hf O O O O O Lu Nb Nb O O O O O O Nb Nb O O Nb O O O O Lu O O Nb O", "tags": "00010000110000011110000101110100111110010010011010111110110100111001111021121221221111122221212221111121122211212212122211121112221211222121211211111111111111111111111111", "positions_angstrom": [[8.595, 2.858, 5.371], [7.49, 2.323, 7.682], [4.572, 2.184, 7.966], [3.502, 4.716, 9.903], [8.938, 7.068, 8.623], [7.246, 3.088, 6.273], [4.482, 1.883, 6.377], [7.182, 4.684, 6.555], [7.514, 3.036, 11.88], [5.81, 0.267, 9.286], [0.291, 10.341, 8.036], [3.583, 8.041, 5.92], [9.866, 8.601, 6.33], [5.073, 6.066, 6.484], [10.054, 2.414, 5.974], [0.117, 4.714, 11.985], [6.932, 0.268, 14.309], [4.606, 1.382, 9.382], [1.988, 0.937, 14.325], [5.875, 2.416, 5.693], [7.478, 7.368, 6.521], [3.532, 6.531, 6.524], [8.811, 2.454, 8.604], [3.229, 4.892, 13.157], [6.568, 6.095, 7.058], [8.678, 3.714, 9.588], [3.229, 0.613, 9.8], [0.625, 0.714, 13.547], [2.935, 6.519, 8.044], [9.956, 0.22, 14.565], [10.207, 0.818, 5.636], [3.209, 9.513, 6.507], [2.21, 3.544, 13.07], [0.599, 8.932, 11.297], [5.952, 5.457, 16.832], [1.439, 7.285, 15.043], [9.012, 1.144, 9.526], [2.65, 5.409, 5.71], [6.499, 6.269, 8.679], [6.128, 4.352, 10.145], [4.184, 0.282, 6.132], [2.167, 3.931, 6.251], [1.184, 5.85, 9.927], [8.343, 9.506, 8.148], [10.048, 2.59, 7.584], [7.643, 6.889, 9.675], [9.312, 7.758, 15.309], [9.527, 10.202, 9.046], [8.003, 5.82, 10.863], [0.786, 3.398, 5.548], [0.537, 3.647, 13.139], [7.158, 6.555, 16.394], [9.874, 9.338, 10.339], [1.951, 8.823, 10.424], [0.978, 6.021, 11.529], [2.064, 4.099, 7.885], [3.212, 9.496, 9.703], [4.532, 4.532, 12.263], [1.741, 9.798, 5.912], [7.626, 4.186, 10.739], [8.673, 8.107, 7.354], [3.147, 9.31, 8.11], [0.268, 7.437, 11.85], [4.54, 8.901, 10.45], [6.036, 9.59, 10.438], [3.262, 2.797, 5.846], [2.335, 5.307, 8.956], [7.067, 8.326, 10.245], [4.675, 2.411, 10.625], [4.69, 4.024, 10.723], [6.458, 0.011, 11.708], [0.245, 10.005, 6.446], [3.904, 2.675, 24.562], [2.445, 2.724, 20.766], [4.973, 3.163, 16.157], [1.463, 2.674, 24.622], [8.915, 0.889, 20.476], [2.612, 4.423, 24.197], [9.112, 7.923, 22.608], [0.96, 6.122, 19.197], [0.024, 6.173, 23.098], [9.153, 9.678, 24.558], [3.39, 6.307, 16.979], [5.96, 9.729, 17.383], [0.156, 4.337, 14.54], [10.274, 4.361, 19.064], [10.246, 0.981, 18.975], [9.152, 2.678, 24.561], [6.711, 2.676, 24.615], [2.611, 0.923, 24.196], [6.392, 0.926, 22.797], [10.348, 7.927, 19.112], [7.858, 4.425, 24.189], [3.616, 4.44, 20.494], [1.463, 9.672, 24.621], [0.026, 2.675, 23.092], [9.115, 0.932, 22.604], [1.027, 2.658, 19.316], [3.553, 0.94, 20.504], [2.452, 9.629, 20.657], [7.787, 2.654, 20.785], [3.61, 4.827, 14.706], [2.612, 7.922, 24.198], [5.236, 7.956, 19.156], [10.315, 6.042, 15.514], [5.274, 6.176, 23.088], [6.388, 4.426, 22.798], [7.859, 7.924, 24.19], [7.374, 4.399, 19.091], [6.378, 2.628, 19.308], [3.864, 0.926, 22.61], [0.67, 6.188, 17.215], [6.712, 6.176, 24.614], [3.905, 9.678, 24.568], [8.987, 7.89, 20.545], [3.863, 7.929, 22.611], [3.659, 7.935, 20.435], [7.861, 0.926, 24.188], [1.14, 0.924, 22.806], [0.027, 9.673, 23.091], [2.489, 6.226, 20.594], [8.849, 4.44, 20.501], [5.007, 6.056, 20.876], [5.274, 2.675, 23.089], [2.323, 4.4, 18.804], [2.385, 8.034, 18.675], [2.207, 0.972, 18.937], [1.138, 4.426, 22.811], [1.465, 6.173, 24.629], [3.908, 6.176, 24.565], [10.23, 9.73, 20.937], [6.713, 9.676, 24.616], [0.758, 10.053, 12.423], [7.727, 6.322, 20.525], [9.109, 4.431, 22.606], [3.861, 4.429, 22.608], [9.153, 6.175, 24.569], [8.594, 9.936, 17.024], [1.14, 7.92, 22.809], [1.028, 9.722, 19.173], [5.274, 9.676, 23.092], [6.248, 6.092, 19.102], [10.28, 2.625, 20.952], [6.39, 7.926, 22.799], [2.422, 3.275, 16.546], [6.606, 7.538, 15.29], [0.976, 9.358, 17.009], [3.312, 2.45, 14.692], [6.874, 3.695, 16.019], [3.71, 4.455, 17.005], [7.246, 2.921, 14.448], [0.058, 2.128, 12.9], [7.323, 2.581, 17.319], [2.362, 6.039, 12.413], [4.909, 1.842, 13.401], [4.825, 4.305, 18.78], [6.619, 1.512, 12.993], [2.4, 7.89, 16.508], [5.009, 2.754, 20.928], [8.228, 5.36, 15.883], [6.1, 9.876, 19.158], [7.385, 0.877, 19.154], [4.953, 9.752, 20.913], [3.682, 8.924, 15.776], [10.253, 6.112, 20.957], [5.779, 9.372, 15.396], [7.67, 9.346, 20.299], [4.939, 1.004, 19.038], [9.833, 9.444, 15.951], [7.538, 7.109, 17.869]]}, "structure_after_r2SCAN": {"cell_angstrom": [10.5, 10.5, 30.0], "elements": "O O O O O Si Si O O O O O O O Si O O Si O O O Si Si Si Si O O Si O O O Si O Si O O O O O O O Si O O O Si O Si O O Si Si O O Si O Si O O Si Si O O O Si O Si O O Si O Si O O O O Hf Hf O Hf Hf O O O O O O O O Hf O O Hf Hf O Hf O Hf Hf O O O Hf O Hf Hf O Hf O Hf O O O O Hf O Hf Hf O Hf O Hf O Hf O O O O O O O O O O O O O O O Hf Hf Hf O O O O O Lu Nb Nb O O O O O O Nb Nb O O Nb O O O O Lu O O Nb O", "tags": "00010000110000011110000101110100111110010010011010111110110100111001111021121221221111122221212221111121122211212212122211121112221211222121211211111111111111111111111111", "positions_angstrom": [[8.595, 2.858, 5.371], [7.49, 2.323, 7.682], [4.572, 2.184, 7.966], [3.523, 4.727, 9.889], [8.938, 7.068, 8.623], [7.246, 3.088, 6.273], [4.482, 1.883, 6.377], [7.182, 4.684, 6.555], [7.563, 3.039, 11.811], [5.819, 0.282, 9.313], [0.291, 10.341, 8.036], [3.583, 8.041, 5.92], [9.866, 8.601, 6.33], [5.073, 6.066, 6.484], [10.054, 2.414, 5.974], [0.151, 4.649, 12.053], [7.505, 0.362, 14.191], [4.605, 1.384, 9.385], [2.198, 0.943, 14.25], [5.875, 2.416, 5.693], [7.478, 7.368, 6.521], [3.532, 6.531, 6.524], [8.811, 2.454, 8.604], [3.289, 4.816, 13.048], [6.568, 6.095, 7.058], [8.726, 3.74, 9.557], [3.228, 0.612, 9.799], [0.785, 0.639, 13.59], [2.935, 6.519, 8.044], [10.306, 0.033, 14.747], [10.207, 0.818, 5.636], [3.209, 9.513, 6.507], [2.37, 3.412, 12.837], [0.617, 8.9, 11.291], [6.762, 5.66, 16.845], [1.786, 7.495, 15.092], [9.003, 1.143, 9.529], [2.65, 5.409, 5.71], [6.499, 6.269, 8.679], [6.167, 4.284, 10.038], [4.184, 0.282, 6.132], [2.167, 3.931, 6.251], [1.165, 5.796, 9.935], [8.343, 9.506, 8.148], [10.048, 2.59, 7.584], [7.637, 6.904, 9.669], [9.701, 7.56, 15.789], [9.527, 10.202, 9.046], [7.981, 5.825, 10.855], [0.786, 3.398, 5.548], [0.723, 3.539, 13.115], [8.07, 6.741, 16.348], [9.889, 9.348, 10.351], [1.96, 8.794, 10.409], [0.974, 5.967, 11.536], [2.064, 4.099, 7.885], [3.217, 9.495, 9.703], [4.643, 4.569, 12.196], [1.741, 9.798, 5.912], [7.65, 4.196, 10.681], [8.673, 8.107, 7.354], [3.147, 9.31, 8.11], [0.278, 7.397, 11.849], [4.543, 8.92, 10.47], [6.04, 9.607, 10.465], [3.262, 2.797, 5.846], [2.335, 5.307, 8.956], [7.067, 8.336, 10.252], [4.667, 2.41, 10.636], [4.732, 4.022, 10.662], [6.471, 0.004, 11.75], [0.245, 10.005, 6.446], [4.616, 2.682, 24.508], [3.165, 2.733, 20.683], [5.391, 3.453, 16.057], [2.175, 2.681, 24.569], [9.618, 0.914, 20.423], [3.324, 4.43, 24.143], [9.824, 7.93, 22.554], [1.662, 6.158, 19.221], [0.736, 6.18, 23.044], [9.865, 9.686, 24.504], [4.046, 6.289, 16.824], [6.723, 9.792, 17.244], [0.631, 4.214, 14.578], [10.977, 4.37, 19.036], [10.968, 1.004, 18.942], [9.864, 2.685, 24.507], [7.423, 2.683, 24.562], [3.323, 0.93, 24.142], [7.104, 0.933, 22.743], [11.056, 7.922, 19.064], [8.57, 4.432, 24.136], [4.341, 4.462, 20.469], [2.174, 9.679, 24.567], [0.737, 2.682, 23.038], [9.827, 0.939, 22.551], [1.738, 2.661, 19.237], [4.274, 0.936, 20.448], [3.178, 9.61, 20.619], [8.494, 2.67, 20.734], [3.556, 4.738, 14.617], [3.323, 7.929, 24.144], [5.948, 7.989, 19.064], [10.96, 5.94, 15.562], [5.985, 6.183, 23.034], [7.1, 4.433, 22.745], [8.571, 7.932, 24.136], [8.074, 4.394, 19.025], [7.067, 2.642, 19.245], [4.576, 0.933, 22.557], [1.42, 6.053, 17.198], [7.424, 6.183, 24.56], [4.617, 9.685, 24.514], [9.652, 7.894, 20.474], [4.575, 7.936, 22.557], [4.401, 7.936, 20.384], [8.573, 0.933, 24.134], [1.852, 0.932, 22.753], [0.739, 9.68, 23.038], [3.195, 6.252, 20.607], [9.54, 4.449, 20.448], [5.722, 6.074, 20.797], [5.986, 2.682, 23.035], [3.012, 4.479, 18.835], [3.085, 7.98, 18.631], [2.925, 0.948, 18.909], [1.85, 4.433, 22.757], [2.176, 6.18, 24.575], [4.619, 6.183, 24.511], [10.933, 9.734, 20.888], [7.424, 9.683, 24.562], [0.813, 9.995, 12.442], [8.432, 6.315, 20.473], [9.821, 4.438, 22.552], [4.572, 4.436, 22.554], [9.865, 6.182, 24.516], [9.452, 9.863, 17.387], [1.852, 7.927, 22.755], [1.733, 9.741, 19.174], [5.985, 9.683, 23.039], [6.968, 6.109, 18.965], [10.998, 2.626, 20.901], [7.101, 7.934, 22.745], [2.861, 3.11, 16.762], [7.27, 7.653, 15.29], [1.703, 9.405, 17.047], [3.483, 2.476, 14.719], [7.362, 3.853, 15.962], [4.131, 4.421, 17.077], [7.49, 3.072, 14.357], [0.129, 2.042, 12.996], [7.676, 2.601, 17.188], [2.375, 5.989, 12.395], [5.163, 1.717, 13.666], [5.473, 4.312, 18.695], [6.825, 1.541, 12.987], [3.008, 7.878, 16.495], [5.715, 2.759, 20.872], [8.909, 5.318, 15.852], [6.832, 9.887, 19.037], [8.095, 0.921, 19.086], [5.69, 9.76, 20.843], [4.253, 8.914, 15.728], [10.954, 6.131, 20.924], [6.316, 9.423, 15.255], [8.376, 9.384, 20.238], [5.642, 0.985, 18.962], [10.476, 9.292, 16.15], [8.331, 7.192, 17.914]]}, "run_times": ["melt and quench of 2 cells with the learned potential PET-MAD, 64 runs (170 atoms): 2,197 to 5,024 s each on 4 vCPUs (AMD EPYC, Intel Xeon).", "r²SCAN relaxation, 128 runs (170 atoms): 110 to 1,292 s each on 16 vCPUs (AMD EPYC, Intel Xeon).", "HSE06 single point, 4 runs (170 atoms): 473 to 808 s each on 16 vCPUs (AMD EPYC, Intel Xeon)."]}